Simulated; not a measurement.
{"formula": "Zn2InSbO6", "space_group": "R3", "property": "surface energy and band edges", "of": {"face": "(1 0 -1 4)", "terminations": ["O, with O at 0.70 Å, O at 0.79 Å and 2 Zn at 1.24 Å beneath it as cut", "O, with 2 O at 0.83 Å beneath it as cut"]}, "method": {"name": "r²SCAN on a slab", "program": "dft"}, "notes": ["The cut parts a slightly buckled plane of atoms, and a face that ends in the whole plane can have very different values.", "The cut breaks 9.8 Zn–O (2.00 to 2.34 Å), 7.4 In–O (2.12 to 2.22 Å) and 2.5 Sb–O (2.01 Å) bonds per nm², for the two new faces together.", "The slab's two sides differ, so its energy and stress are their means, and any pair of numbers is in the order of the terminations.", "The slab is bare and stoichiometric. A learned potential (PET-OMat) chose its cut.", "The values leave out spin–orbit coupling.", "The remaining notes are on the crystal's structure and ground state.", "The gap of an oxide of Zn, Cd, In or tetravalent Sn in r²SCAN is often half the real one."], "caution": "Some of these results are doubtful; see the notes after them.", "structure": {"cell": {"a": 5.281, "c": 14.074}, "sites": [["Zn", "3a", 0, 0, 0], ["Zn", "3a", 0, 0, 0.4951], ["In", "3a", 0, 0, 0.218], ["Sb", "3a", 0, 0, 0.7113], ["O", "9b", 0.0022, 0.7089, 0.6197], ["O", "9b", 0.0271, 0.339, 0.7808]], "relaxed_in": "r²SCAN", "starting_structure": "a calculated one, made by putting other elements into a structure from the Materials Project or the Crystallography Open Database and relaxing it with the learned potential PET-OMat", "slab": {"atoms": 60, "thickness_A": 16.7, "surface_cell": {"a": 5.28, "b": 7.69, "gamma": 90.0}}}, "values": {"mean_surface_energy_J_per_m2": null, "ionisation_energy_eV": null, "electron_affinity_eV": null}, "ground_state": {"method": "r²SCAN", "program": "dft", "energy_above_hull_meV_per_atom": 13, "magnetic_order": "none"}, "notes_on_the_results": {"notes": ["As cut, the slab has an electric field inside, from a polar cut or from charge that passes between its sides, and it wasn't relaxed. Another termination of this face needn't have one. Such a field tilts a slab's levels, and makes its energy depend on its thickness. So its figures are unreliable, and none is given as a value."], "on_the_method": {"known_error": "None applies, since it gives no value."}}, "run_times": {"this_property": ["The learned potential PET-OMat, first guess at the structure, which DFT may not use (10 atoms): 8 s on 4 vCPUs (AMD EPYC).", "The learned potential PET-OMat, screening and relaxations of candidate slabs, 5 runs (at most 128 atoms): from 1.9 min (1 face) to 7.7 min (14 faces) on 16 vCPUs (AMD EPYC), summing to 17 min.", "r²SCAN single point, 26 runs: from 11 s (20 atoms, 72 k-points) to 6.5 min (100 atoms, 60 k-points, cell with vacuum) on 16 vCPUs (AMD EPYC), summing to 42 min.", "r²SCAN single point, 6 runs: from 15 s (10 atoms, 96 k-points) to 31 s (40 atoms, 6 k-points, cell with vacuum) on 4 vCPUs (AMD EPYC), summing to 1.9 min.", "r²SCAN single point, 5 runs: from 9 s (10 atoms, 120 k-points) to 2.5 min (80 atoms, 12 k-points, cell with vacuum) on 4 vCPUs, summing to 5.0 min.", "r²SCAN relaxation in a fixed cell, 5 runs (cell with vacuum): from 28 s (60 atoms, 6 k-points, 5 steps) to 3.3 min (100 atoms, 28 k-points, 4 steps) on 16 vCPUs (AMD EPYC), summing to 9.4 min.", "HSE06 single point with band energies (10 atoms, 98 k-points, bands at 2 k-points): 29 s on 16 vCPUs (AMD EPYC).", "r²SCAN single point with band energies, 2 runs (10 atoms, bands at 1 k-point): 8 s (98 k-points) and 8 s (4×4×4 k-mesh) on 4 vCPUs (AMD EPYC).", "r²SCAN single point with band energies, 2 runs (12 k-points, cell with vacuum): 76 s (60 atoms, bands at 29 k-points) and 3.1 min (120 atoms, bands at 17 k-points) on 16 vCPUs (AMD EPYC).", "HSE06 single point, 3 runs (cell with vacuum): from 50 s (40 atoms, 6 k-points) to 4.8 min (80 atoms, 6 k-points) on 16 vCPUs (AMD EPYC), summing to 9.6 min.", "r²SCAN relaxation in a fixed cell (80 atoms, 6 k-points, cell with vacuum, 5 steps): 5 s on one H100 GPU.", "r²SCAN relaxation in a fixed cell (40 atoms, 9 k-points, cell with vacuum, 5 steps): 75 s on 4 vCPUs (AMD EPYC).", "Together these used 23 vCPU-hours and 5 s of an H100.", "These runs were for 7 cuts of its faces together."]}}